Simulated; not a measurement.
{"formula": "Sr2Pd2Sb", "space_group": "C2/c", "property": "electric field gradients and quadrupole couplings", "method": {"name": "r²SCAN+rVV10", "program": "our DFT code", "known_error": "In our tests on 74 crystals, 83 quadrupole couplings of various elements lay typically 10% from the measured ones, and within 25% four times in five, though small ones can be far off."}, "notes": ["The gradients are for atoms at rest. Vzz is the tensor's principal value of largest size. A coupling is the size of eQVzz/h, for the isotope's tabulated quadrupole moment Q (Stone, IAEA, INDC(NDS)-0833, 2021).", "Spin–orbit coupling is left out, which can move the gradients at and beside Sb. In our tests it moved some heavy elements' by next to nothing, and Bi's in Bi₂Se₃ by over half.", "The gradient at Pd is what is left of large parts that cancel. In our repeats of gradients over 0.3 × 10²¹ V/m² that passed our other checks, our DFT code's and VASP's sizes differed by over a quarter at 3 of 36 sites of Pd and 12 of 55 of Pt."], "caution": "Some of these results are doubtful; see the notes after them.", "structure": {"cell": {"a": 10.147, "b": 5.891, "c": 8.494, "beta": 103.39}, "sites": [["Sr", "8f", 0.1492, 0.1449, 0.1508], ["Pd", "8f", 0.1306, 0.3748, 0.4931], ["Sb", "4e", 0, 0.6604, 0.25]], "relaxed_in": "r²SCAN+rVV10", "starting_structure": "a calculated one from the Alexandria database"}, "values": {"sites": {"Sr": {"Vzz_1e21_V_per_m2": 4.65, "asymmetry": 0.66, "isotope": "87Sr", "quadrupole_coupling_size_MHz": 34.3, "highest_NQR_line_MHz": 5.51}, "Pd": {"Vzz_1e21_V_per_m2": 15.7, "asymmetry": 0.37, "isotope": "105Pd", "quadrupole_coupling_size_MHz": 250, "highest_NQR_line_MHz": 73.3}, "Sb": {"Vzz_1e21_V_per_m2": 11.8, "asymmetry": 0.35, "Vzz_axis": "at 82° to its shortest bond (to Pd)", "isotope": "121Sb", "quadrupole_coupling_size_MHz": 155, "highest_NQR_line_MHz": 45.6}}}, "ground_state": {"method": "r²SCAN+rVV10", "program": "our DFT code", "energy_above_hull_meV_per_atom": 57, "magnetic_order": "none"}, "notes_on_the_results": {"notes": ["By Löwdin's projections, Sb's p orbital along the axis of Vzz holds 1.14 electrons, and the two across it 1.27 each on average. These counts move charge from anions to cations, so they compare only between sites with like neighbours, and to about 0.03 electron. In our tests an imbalance of under 0.2 electron followed the gradient poorly.", "At Sr and Pd, a coarser mesh of k-points may change the gradient by up to a quarter, or by 0.04 × 10²¹ V/m² where it is small."]}, "run_times": {"this_property": ["Our DFT code, r²SCAN+rVV10 single point with electric field gradients, 2 runs (10 atoms): 23 s (784 k-points) and 37 s (1,568 k-points) on 16 vCPUs (AMD EPYC).", "Our DFT code, r²SCAN+rVV10 single point (10 atoms, 405 k-points): 23 s on 16 vCPUs (AMD EPYC).", "Together these used 22 vCPU-minutes."]}}